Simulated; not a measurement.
{"property": "core-level binding energies and their shifts (XPS)", "surface": "Ge(100)-(2×1), with one OH and one H on each dimer, and every OH on the same side of the row", "species": "ZrCl4 (zirconium tetrachloride), after a reaction on the surface. It is split into Cl3HOZr (with OH from the slab, bonded to the surface's O) and Cl (bonded to the surface's Ge). Within the adsorbate 1 Zr–Cl bond opened. Within the slab 1 Ge–O bond opened.", "structure_from": "r²SCAN+rVV10 in our DFT code relaxed it, after a search with a learned potential. That search was for the whole adsorbate and met this product on the way, so other products may lie lower, and the barrier to it wasn't calculated. In that functional it lies at -1.70 eV from the clean slab and the free adsorbate.", "series": ["Core levels of the products of the adsorption of compounds of Zr on Ge(100)-(2×1), with one OH and one H on each dimer, and every OH on the same side of the row, changing the ligands", "Core levels of the products of the adsorption of the compounds MCl4 on Ge(100)-(2×1), with one OH and one H on each dimer, and every OH on the same side of the row, changing the central atom M", "Core levels of the products of the adsorption of ZrCl4 on the hydroxylated (100) faces of Si and Ge, changing the share of Ge", "Core levels of the products of the adsorption of ZrCl4 on Ge(100), changing how the surface is ended"], "slab": "The slab was cut from the bulk crystal, with 7 atomic layers and an H-capped back. The lowest 2 layers and their H are held. The best arrangements from annealing with the learned potential PET-MAD-S were at most 0.01 eV lower in DFT. Here its cell has 56 Ge, 24 H, 4 O, Zr and 4 Cl in all, on 1.28 nm², which makes 0.78 of the added species per nm².", "definition": "A binding energy is the energy that takes one electron out of that atom's core shell, with the other electrons relaxed and the nuclei held, as in the main line of an X-ray photoelectron spectrum (XPS). It counts from the clean face's vacuum level, with the substrate's own lines held where they are on the clean face, as spectra are aligned in practice. A measured spectrum counts from the sample's Fermi level, and so lies several eV lower, so it's the distances between the lines here, the substrate's included, that compare with one. A shift is this line less the other, so that a positive one is a higher binding energy. Its initial-state part is the change in the depth of the shell's Kohn–Sham level without a hole, and its final-state part is the rest, which is negative where the hole is better screened. Satellites, multiplets and vibrations are left out.", "method": "Plane-wave PAW DFT in VASP 6.6.1, in r²SCAN, HSE06 and PBEsol, all on that one structure, with a cutoff of 450 eV, real-space projectors, Gaussian smearing of 0.05 eV, a shifted 2×2 mesh, and the Coulomb kernel cut off across the vacuum. The PAW files are Ge_d, H, O, Zr_sv and Cl_GW. Each energy is the difference of two self-consistent total energies, with and without the hole (ΔSCF). The hole is spherical and has no spin, and the rest of the core is frozen. The runs have no spin. The electron leaves the slab. Our own classical correction turns the thin slab, with a hole in every cell, into a thick solid with one hole. It treats the hole as a charge in a layered dielectric (after Komsa and Pasquarello, Phys. Rev. Lett. 110, 095505, 2013), whose permittivity is the slab's own answer to a field in r²SCAN. With a hole the bands' fillings are held, with few or no empty bands, so VASP's warnings of too few bands and of their order are expected. The energy is minimised until a step gains under 3 meV, or for at most 16 steps (twice, if those still gain over 30), in PBEsol from the ground state's orbitals, and then in each other functional from the last one's. That aims at the state which grows out of the ground state, though where the hole pulls an empty level down, electrons can drift into it. Ge's 3d shell is in the valence, so a hole in its 3p shell stands in for one in 3d. HSE06 took one point of that mesh, plus r²SCAN's change from there to the whole mesh. Charges are Bader's, from critic2, and count the hole's own. They're only a rough guide to a shift, since a hole makes its atom's basin swell, and the border between two atoms of one element moves easily. So a species' gain of Bader electrons overstates what the hole draws from the slab, most of all where its atom is bonded to the surface. A bond here is a distance within about 0.4 Å of the sum of two covalent radii.", "scale": "The calculation gives only differences, so each functional is made to match one measured line of each element, which no shift depends on: Zr 3d5/2 at 178.8 eV from the Fermi level in zirconium (as given by the X-Ray Data Booklet), with HSE06 made to match r²SCAN on ZrCl4 gas instead; Cl 2p3/2 at 207.39 eV in HCl gas (as given by Beach, 1985); Ge 3d5/2 at 36.85 eV in GeH4 gas (our estimate from the unresolved doublet's 36.9 eV in Perry and Jolly, 1973, on a later calibration); O 1s at 539.9 eV in H2O gas (as given by Ozaki et al., 2016). ", "known_errors": "Our lab check was on bare and ended faces of Si, Ge, diamond and SiC, small organic molecules on Si and Ge, and bare III–V faces. r²SCAN missed 31 measured shifts between two lines of one element in one sample by 0.12 eV on average, or 25% of their mean size (HSE06 by 0.12 eV and PBEsol by 0.14 eV), and by 0.6 at most, and had the right sign in 24 of the 25 of 0.2 eV or more. It missed 6 distances between lines of unlike elements by 0.17 eV on average, or 0.06% (HSE06 by 0.16 eV and PBEsol by 0.24 eV), and by 0.3 at most. In a change of those from one species or surface to another it missed by 0.23 eV, or 25% of the changes' mean size. That met our own marks. It had no case like this one, with such a species on this sort of substrate, so these values' errors may be larger. A transition metal's own line in a compound is less sure: r²SCAN missed 6 measured shifts of Ti, Cr, Fe and Co between gases by 0.45 eV on average, or 18% (HSE06 by 0.30 eV). The scale of Zr is set in a metallic crystal, and carries over to other materials less well. On such scales r²SCAN's binding energies of gases were off from measurements by -0.1 to +0.1 eV for Sn, -1.2 to -0.3 eV for Ti, -1.1 to -0.3 eV for Cr, +0.3 to +0.4 eV for Fe and +0.2 to +0.9 eV for Co (at most 0.3%), and no other element was tested. A distance between such a line and another element's has that error too, and shifts between like compounds should be surer. On the molecules by which we chose the PAW files, r²SCAN's shifts differed on average from those of all-electron PySCF, whose whole core relaxes, by 0.05 eV for Zr (2%; 4 molecules; 0.05 eV in the final-state part alone), 0.09 eV for Cl (3%; 7 molecules; 0.03 eV in the final-state part alone), 0.04 eV for Ge (1%; 5 molecules; 0.10 eV in the final-state part alone) and 0.03 eV for O (2%; 8 molecules; 0.05 eV in the final-state part alone). In tests on a few insulators and semiconductors, a line moved by 0.03 eV on average and 0.16 at most with the holes twice as far apart, at the same coverage (21 holes, in PBEsol); by 0.03 eV on average and 0.10 at most with a thicker slab (9 holes, in PBEsol); by 0.01 eV on average and 0.08 at most with a finer k-mesh (15 holes, in PBEsol); by 0.03 eV on average and 0.13 at most with a cutoff of 600 eV and exact projectors (9 holes, in r²SCAN). No shift of a surface species from a free molecule was checked against measurements, and such a one also has the error of the face's vacuum level. The lines are for this coverage, and include the field of the species in the other cells. In three PBEsol tests outside metals, a quarter of the coverage moved a line by 0.14 to 0.37 eV, or 14 to 27% of the species' change to the vacuum level. A line also depends on its structure: bonds 0.02 Å shorter moved one molecule's Hf 4f by 0.22 eV.", "substrate": {"about": "Its own lines are of a hole on one atom near the clean slab's middle, which is only 6 Å under its outermost atoms, moved by their initial-state shifts to the mean of that element's atoms there.", "binding_energy_eV": {"Ge 3d5/2": {"r²SCAN": 33.84, "HSE06": 33.95, "PBEsol": 33.87}}, "standard_deviation_of_those_atoms'_levels_in_r²SCAN_eV": {"Ge": 0.11}, "electronic_permittivity_in_the_slab's_middle_in_r²SCAN": 13.4, "change_of_the_vacuum_level_from_the_clean_face's_in_r²SCAN_eV": 0.96}, "lines": [{"line": "Zr 3d5/2", "atom": "Zr1", "which_is": "Zr in Cl3Zr, bonded to 3 Cl, and to 2 O of the surface", "atoms_like_it_with_itself": 1, "bond_lengths_ang": {"Cl": [2.37, 2.38, 2.44], "surface O": [1.92, 2.27]}, "height_over_the_clean_face's_outermost_heavy_atom_ang": 1.2, "doubt": "Its energy was slow to settle, probably as electrons drifted into a level that the hole pulls down. So every functional's value may include some or all of that transfer, and a measured line may be split, or lie higher. ", "binding_energy_eV": {"r²SCAN": 186.84, "HSE06": 186.89, "PBEsol": 186.43}, "shifts": [{"from": "free ZrCl4's Zr bonded to 4 Cl", "eV": {"r²SCAN": -2.51, "HSE06": -2.46, "PBEsol": -2.53}, "initial-state_part_in_r²SCAN_eV": -1.11, "final-state_part_in_r²SCAN_eV": -1.4}], "in_r²SCAN": {"bader_charge_without_and_with_the_hole_e": [2.47, 2.42], "species'_gain_of_bader_electrons_with_the_hole": 0.43, "correction_for_the_hole's_images_already_included_eV": 2.85}}, {"line": "Cl 2p3/2", "atom": "Cl2", "which_is": "Cl, bonded to Ge of the surface", "atoms_like_it_with_itself": 1, "bond_lengths_ang": {"surface Ge": [2.21]}, "hydrogen_bonds": ["accepted from O, 2.24 Å from the H"], "height_over_the_clean_face's_outermost_heavy_atom_ang": 0.4, "binding_energy_eV": {"r²SCAN": 203.43, "HSE06": 203.43, "PBEsol": 203.4}, "shifts": [{"from": "free ZrCl4's Cl bonded to Zr", "eV": {"r²SCAN": -2.57, "HSE06": -2.59, "PBEsol": -2.61}, "initial-state_part_in_r²SCAN_eV": -0.62, "final-state_part_in_r²SCAN_eV": -1.95}], "in_r²SCAN": {"bader_charge_without_and_with_the_hole_e": [-0.55, 0.07], "species'_gain_of_bader_electrons_with_the_hole": 0.3, "correction_for_the_hole's_images_already_included_eV": 2.57}}, {"line": "Cl 2p3/2", "atom": "Cl3", "which_is": "Cl in Cl3Zr, bonded to Zr", "atoms_like_it_with_itself": 3, "bond_lengths_ang": {"Zr": [2.38]}, "height_over_the_clean_face's_outermost_heavy_atom_ang": 2.9, "binding_energy_eV": {"r²SCAN": 203.54, "HSE06": 203.57, "PBEsol": 203.56}, "shifts": [{"from": "free ZrCl4's Cl bonded to Zr", "eV": {"r²SCAN": -2.46, "HSE06": -2.45, "PBEsol": -2.45}, "initial-state_part_in_r²SCAN_eV": -1.27, "final-state_part_in_r²SCAN_eV": -1.19}], "in_r²SCAN": {"bader_charge_without_and_with_the_hole_e": [-0.63, 0.09], "species'_gain_of_bader_electrons_with_the_hole": 0.21, "range_of_the_like_atoms'_initial-state_shifts_from_this_one_eV": [-0.31, 0.29], "correction_for_the_hole's_images_already_included_eV": 3.11}}, {"line": "Ge 3d5/2", "atom": "Ge4", "which_is": "surface Ge bonded to 3 Ge, and to Cl of the species", "atoms_like_it_with_itself": 1, "bond_lengths_ang": {"Ge": [2.44, 2.45, 2.5], "species Cl": [2.21]}, "height_over_the_clean_face's_outermost_heavy_atom_ang": -1.7, "binding_energy_eV": {"r²SCAN": 34.48, "HSE06": 34.6, "PBEsol": 34.44}, "shifts": [{"from": "the substrate's own line", "eV": {"r²SCAN": 0.63, "HSE06": 0.65, "PBEsol": 0.57}, "initial-state_part_in_r²SCAN_eV": 0.46, "final-state_part_in_r²SCAN_eV": 0.17}], "in_r²SCAN": {"bader_charge_without_and_with_the_hole_e": [0.43, 0.17], "correction_for_the_hole's_images_already_included_eV": 2.35}}, {"line": "O 1s", "atom": "O5", "which_is": "surface O bonded to H, and to Zr of the species", "atoms_like_it_with_itself": 1, "bond_lengths_ang": {"H": [0.97], "species Zr": [1.92]}, "hydrogen_bonds": ["donated to Cl, 2.24 Å from the H"], "height_over_the_clean_face's_outermost_heavy_atom_ang": 0.0, "binding_energy_eV": {"r²SCAN": 536.0, "HSE06": 535.99, "PBEsol": 535.97}, "in_r²SCAN": {"bader_charge_without_and_with_the_hole_e": [-1.28, -0.82], "correction_for_the_hole's_images_already_included_eV": 2.75}}, {"line": "O 1s", "atom": "O6", "which_is": "surface O bonded to H and Ge, and to Zr of the species", "atoms_like_it_with_itself": 1, "bond_lengths_ang": {"H": [0.97], "Ge": [1.87], "species Zr": [2.27]}, "height_over_the_clean_face's_outermost_heavy_atom_ang": 0.1, "binding_energy_eV": {"r²SCAN": 536.99, "HSE06": 537.01, "PBEsol": 536.93}, "in_r²SCAN": {"bader_charge_without_and_with_the_hole_e": [-1.3, -0.91], "correction_for_the_hole's_images_already_included_eV": 2.66}}], "agreement_of_the_functionals": {"shifts_whose_sign_they_agree_on": 4, "shifts_whose_sign_they_disagree_on": 0, "their_mean_span": "0.05 eV, or 2% of the shifts' mean size"}, "clean_face's_top_atoms'_binding_energies_in_r²SCAN_eV": ["O bonded to H and Ge, 0.0 Å deep: 536.06", "Ge bonded to O and 3 Ge, 1.7 Å deep: 34.35", "Ge bonded to H and 3 Ge, 1.6 Å deep: 33.93", "Ge bonded to 4 Ge, 2.9 Å deep: 33.77"], "structure": {"about": "In Å, with z along the outward normal. The atoms with lines are numbered, and the rest of the species and the slab's nearest atoms follow.", "cell_ang": [[11.313, 0.0, 0.0], [0.0, 11.313, 0.0], [0.0, 0.0, 24.0]], "atoms": ["Zr1 0.00 0.00 0.00", "Cl2 -1.56 -3.89 -0.82", "Cl3 0.70 -1.47 1.73", "Ge4 -1.00 -4.41 -2.89", "O5 -1.35 -0.74 -1.15", "O6 1.53 -1.28 -1.08", "Cl 1.27 1.75 -1.14", "Cl -1.23 1.48 1.39", "H -1.63 -1.67 -1.16", "H 1.82 -2.00 -0.51", "Ge 1.89 -1.61 -2.89", "H 3.58 1.87 -0.87", "Ge -2.92 -5.33 -4.09", "Ge -0.06 -2.49 -4.08", "Ge 0.78 -6.16 -2.80", "H -1.79 2.04 -1.33", "H 1.11 -6.45 -1.33", "H -4.50 -0.87 -1.35", "O 4.51 1.88 -1.13", "H 3.96 -3.69 -1.37", "Ge 3.66 -3.38 -2.84", "Ge 2.79 0.36 -4.02", "Ge -3.02 0.49 -4.06", "Ge -1.54 -6.67 -5.62"]}, "run_times": ["the ground state of a slab in VASP, in PBEsol and then r²SCAN, with its answer to a field (89 atoms): 946 s on 16 vCPUs (AMD EPYC).", "the ground state of a slab in VASP, in PBEsol and then r²SCAN and then HSE06 (89 atoms): 2,559 s on 16 vCPUs (AMD EPYC).", "a core hole of a slab in VASP, in PBEsol and then r²SCAN, 6 runs (89 atoms): 381 to 887 s each on 16 vCPUs (AMD EPYC, Intel Xeon).", "a core hole of a slab in VASP, in PBEsol and then r²SCAN and then HSE06, 6 runs (89 atoms): 1,368 to 2,527 s each on 16 vCPUs (AMD EPYC, Intel Xeon)."]}